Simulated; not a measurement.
{"formula": "Ca(VO)2(PO4)2", "space_group": "Fdd2", "property": "Bader charges", "method": {"name": "r²SCAN+U (U = 1 eV on V), with Bader's analysis of the density", "program": "our DFT code", "known_error": "In our tests on over 100 crystals, our DFT code's and VASP's mean charges of an element differed by 0.01 e in the median, and by about 0.3 e at most, in perchlorates, where our DFT code's match a calculation with all the electrons."}, "notes": ["Sites are numbered by element in the order of the structure's list, and are given only where an element's atoms differ by 0.05 e or more.", "A Bader charge is not an oxidation state: in a salt it's usually smaller, and in an alloy it also counts how the atoms share the space.", "Our own script averages the atoms' charges, and gives any maximum of the density on a bond between two like atoms of a non-metal or metalloid to those atoms.", "The remaining notes are on the crystal's structure and ground state.", "r²SCAN+U can choose the wrong magnetic order, or give one to a crystal that really has none.", "A U can give moments to a compound with one d electron that really has none, as it does the metal SrVO₃, and VO₂, whose ions really pair."], "caution": "The crystal's structure or ground state is in some doubt; see the notes after the results.", "structure": {"cell": {"a": 11.671, "b": 15.824, "c": 7.207}, "sites": [["Ca", "8a", 0, 0, 0], ["V", "16b", 0.1112, 0.1186, 0.6063], ["P", "16b", 0.0004, 0.2077, 0.9951], ["O", "16b", 0.0006, 0.0831, 0.493], ["O", "16b", 0.0116, 0.1481, 0.8286], ["O", "16b", 0.0137, 0.3493, 0.6661], ["O", "16b", 0.1049, 0.2338, 0.4774], ["O", "16b", 0.108, 0.264, 0.012]], "relaxed_in": "r²SCAN+U (U = 1 eV on V)", "starting_structure": "a measured one from the Crystallography Open Database"}, "values": {"mean_charges_e": {"Ca": 1.69, "V": 2.22, "P": 3.89, "O": -1.39}, "charges_of_unlike_sites_e": {"O1": -0.9, "O2": -1.52, "O3": -1.51, "O4": -1.51, "O5": -1.51}, "mean_basin_volumes_Å3": {"Ca": 12.2, "V": 7.2, "P": 2.7, "O": 13.4}}, "ground_state": {"method": "r²SCAN+U", "program": "our DFT code", "energy_above_hull_meV_per_atom": 0, "magnetic_order": "ferromagnetic", "kind_of_order_is_decided_in_this_method": false}, "notes_on_the_results": {"notes": ["The remaining notes are on the crystal's structure and ground state.", "The magnetic order is undecided, since the lowest states are too close to rank with confidence.", "The gap depends on the order: in r²SCAN+U and on the same k-points, another state, with opposed spins and no net moment, has a gap that is 0.09 eV wider."]}, "run_times": {"this_property": ["Our DFT code, r²SCAN+U single point with Bader charges (30 atoms, 135 k-points, spin-polarised): 58 s on 16 vCPUs (AMD EPYC)."]}}